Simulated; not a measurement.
{"formula": "Zn2In2O5", "space_group": "R3m", "property": "surface energy and band edges", "of": {"face": "(0 1 -1 2)", "terminations": ["O, with In at 0.37 Å beneath it as cut", "O, with Zn at 0.34 Å beneath it as cut"]}, "method": {"name": "r²SCAN on a slab", "program": "dft"}, "notes": ["The cut breaks 7.6 In–O (1.98 to 2.23 Å) and 5.0 Zn–O (2.05 to 2.06 Å) bonds per nm², for the two new faces together.", "The slab's two sides differ, so its energy and stress are their means, and any pair of numbers is in the order of the terminations.", "The slab is bare and stoichiometric. A learned potential (PET-OMat) chose its cut.", "The remaining notes are on the crystal's structure and ground state.", "The gap of an oxide of Zn, Cd, In or tetravalent Sn in r²SCAN is often half the real one."], "caution": "Some of these results are doubtful; see the notes after them.", "structure": {"cell": {"a": 3.433, "c": 34.108}, "sites": [["Zn", "3a", 0, 0, 0], ["Zn", "3a", 0, 0, 0.1592], ["In", "3a", 0, 0, 0.4132], ["In", "3a", 0, 0, 0.5793], ["O", "3a", 0, 0, 0.0805], ["O", "3a", 0, 0, 0.2165], ["O", "3a", 0, 0, 0.3495], ["O", "3a", 0, 0, 0.4772], ["O", "3a", 0, 0, 0.9429]], "relaxed_in": "r²SCAN", "starting_structure": "a calculated one from the Alexandria database", "slab": {"atoms": 54, "thickness_A": 17.6, "surface_cell": {"a": 3.43, "b": 11.54, "gamma": 90.0}}}, "values": {"mean_surface_energy_J_per_m2": null, "ionisation_energy_eV": null, "electron_affinity_eV": null}, "ground_state": {"method": "r²SCAN", "program": "dft", "energy_above_hull_meV_per_atom": 94, "magnetic_order": "none"}, "notes_on_the_results": {"notes": ["As cut, the slab has an electric field inside, from a polar cut or from charge that passes between its sides, and it wasn't relaxed. Another termination of this face needn't have one. Such a field tilts a slab's levels, and makes its energy depend on its thickness. So its figures are unreliable, and none is given as a value."], "on_the_method": {"known_error": "None applies, since it gives no value."}}, "run_times": {"this_property": ["The learned potential PET-OMat, first guess at the structure, which DFT may not use (9 atoms): 11 s on 4 vCPUs (AMD EPYC).", "The learned potential PET-OMat, screening and relaxations of candidate slabs, 5 runs (at most 128 atoms): from 41 s (1 face) to 8.2 min (13 faces) on 16 vCPUs (AMD EPYC), summing to 14 min.", "r²SCAN relaxation in a fixed cell, 5 runs (cell with vacuum): from 32 s (54 atoms, 6 k-points, 5 steps) to 3.6 min (81 atoms, 33 k-points, 3 steps) on 16 vCPUs (Intel Xeon), summing to 9.0 min.", "r²SCAN single point, 17 runs: from 14 s (18 atoms, 256 k-points, cell with vacuum) to 6.4 min (108 atoms, 40 k-points, cell with vacuum) on 16 vCPUs, summing to 32 min.", "r²SCAN single point, 9 runs: from 11 s (9 atoms, 108 k-points) to 97 s (9 atoms, 1,536 k-points) on 4 vCPUs (Intel Xeon), summing to 4.0 min.", "r²SCAN single point with band energies, 2 runs (81 atoms, cell with vacuum): 2.5 min (8 k-points, bands at 22 k-points) and 3.1 min (64 k-points, bands at 29 k-points) on 16 vCPUs.", "r²SCAN single point with band energies, 2 runs (9 atoms, bands at 1 k-point): 7 s (100 k-points) and 9 s (128 k-points) on 4 vCPUs (Intel Xeon).", "HSE06 single point with band energies (9 atoms, 128 k-points, bands at 1 k-point): 21 s on 16 vCPUs (Intel Xeon).", "HSE06 single point, 2 runs (54 atoms, cell with vacuum): 2.5 min (6 k-points) and 7.6 min (12 k-points) on 16 vCPUs (Intel Xeon).", "Together these used 19 vCPU-hours.", "These runs were for 6 cuts of its faces together."]}}